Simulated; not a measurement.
{"formula": "C7H4AgNO2S2", "space_group": "P2_1/c", "property": "Bader charges", "method": {"name": "r²SCAN+rVV10, with Bader's analysis of the density", "program": "our DFT code", "known_error": "In our tests on over 100 crystals, our DFT code's and VASP's mean charges of an element differed by 0.01 e in the median, and by about 0.3 e at most, in perchlorates, where our DFT code's match a calculation with all the electrons."}, "notes": ["Sites are numbered by element in the order of the structure's list, and are given only where an element's atoms differ by 0.05 e or more.", "A Bader charge is not an oxidation state: in a salt it's usually smaller, and in an alloy it also counts how the atoms share the space.", "Our own script averages the atoms' charges, and gives any maximum of the density on a bond between two like atoms of a non-metal or metalloid to those atoms.", "The remaining notes are on the crystal's structure and ground state.", "r²SCAN+rVV10 puts Cu's and Ag's filled d levels too high, so such a compound's gap is typically 0.6 to 1.1 eV too narrow, and can close."], "structure": {"cell": {"a": 12.676, "b": 7.908, "c": 8.137, "beta": 99.71}, "sites": [["Ag", "4e", 0.0384, 0.1496, 0.0891], ["C", "4e", 0.1575, 0.672, 0.7528], ["C", "4e", 0.2458, 0.7475, 0.8712], ["C", "4e", 0.2715, 0.5831, 0.3986], ["C", "4e", 0.3108, 0.6232, 0.9567], ["C", "4e", 0.3631, 0.5434, 0.512], ["C", "4e", 0.4026, 0.6597, 0.0679], ["C", "4e", 0.4279, 0.6699, 0.5949], ["O", "4e", 0.2078, 0.1589, 0.5137], ["O", "4e", 0.3333, 0.1717, 0.3152], ["N", "4e", 0.1603, 0.5052, 0.7443], ["H", "4e", 0.2227, 0.4847, 0.3311], ["H", "4e", 0.3836, 0.088, 0.0357], ["H", "4e", 0.4539, 0.5617, 0.1308], ["H", "4e", 0.5003, 0.6374, 0.6799], ["S", "4e", 0.0609, 0.7024, 0.1452], ["S", "4e", 0.2575, 0.0748, 0.3893]], "relaxed_in": "r²SCAN+rVV10", "starting_structure": "a measured one from the Crystallography Open Database"}, "values": {"mean_charges_e": {"Ag": 0.52, "C": 0.02, "O": -1.36, "N": -1.36, "H": 0.09, "S": 1.52}, "charges_of_unlike_sites_e": {"C1": 0.39, "C2": 0.0, "C3": 0.0, "C4": -0.23, "C5": -0.01, "C6": 0.01, "C7": -0.02, "S1": -0.03, "S2": 3.07}, "mean_basin_volumes_Å3": {"Ag": 22.3, "C": 10.2, "O": 18.0, "N": 13.1, "H": 6.3, "S": 15.7}}, "ground_state": {"method": "r²SCAN+rVV10", "program": "our DFT code", "energy_above_hull_meV_per_atom": 299, "magnetic_order": "none"}, "notes_on_the_results": {"notes": ["The remaining notes are on the crystal's structure and ground state.", "Its volume ends 5% smaller than in the measured structure from which it began. The calculation leaves out thermal and zero-point expansion."]}, "run_times": {"this_property": ["Our DFT code, r²SCAN+rVV10 single point with Bader charges (68 atoms, 48 k-points): 48 s on 16 vCPUs (AMD EPYC)."]}}